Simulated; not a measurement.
{"formula": "Hf5Zn4In", "space_group": "P4/mmm", "property": "relaxed structure and formation energy", "method": {"name": "r²SCAN", "program": "dft", "known_error": "On alloys and other crystals with few anions or none in our tests, it missed measured formation enthalpies by 0.05 eV per atom and volumes by 1.5% on average. Its competing phases and elements may have used any of our builds. Put on one zero, their energies agreed within 0.13 meV per atom in nine of ten, but about one magnetic run in fifty ended in another state."}, "notes": ["In our tests the cohesive energies of 22 transition metals missed by 0.4 eV per atom on average, and a compound carries its elements' errors in proportion.", "The states at the Fermi level are averaged over about 0.1 eV.", "A label such as Hf1 counts that element's sites, in the structure's order.", "The formation energy is relative to hcp Hf, hcp Zn and tetragonal In.", "Our list of phases has no other structure of this formula, so none was compared."], "values": {"formation_energy_eV_per_atom": -0.21, "energy_above_hull_meV_per_atom": 46, "cohesive_energy_eV_per_atom": 4.22, "band_gap_eV": 0.0, "states_at_fermi_level_per_eV_per_atom": 0.4, "unenhanced_sommerfeld_coefficient_mJ_per_K2_per_mol_of_atoms": 0.94, "density_g_per_cm3": 11.45, "volume_Å3_per_atom": 18.4, "magnetic_order": "none", "formation_energy_with_spin_orbit_eV_per_atom": -0.212, "band_gap_with_spin_orbit_eV": 0.0, "states_at_fermi_level_with_spin_orbit_per_eV_per_atom": 0.4, "dimensions_of_bonding": 3, "is_polar": false, "nearest_neighbours_Å": {"Hf–Zn": 2.83, "Hf–In": 3.08}, "neighbours": {"Hf1": "8 Zn at 2.83 Å and 6 Hf (4 at 3.22 and 2 at 3.37 Å)", "Hf2": "8 Zn at 2.84 Å and 6 Hf (4 at 3.22, 1 at 3.37 and 1 at 3.45 Å)", "Hf3": "4 Zn at 2.87 Å, 4 In at 3.08 Å and 5 Hf (4 at 3.22 and 1 at 3.45 Å)", "Zn1": "8 Hf (4 at 2.83 and 4 at 2.84 Å) and 4 Zn at 3.22 Å", "Zn2": "8 Hf (4 at 2.84 and 4 at 2.87 Å) and 4 Zn at 3.22 Å", "In": "8 Hf at 3.08 Å and 4 In at 3.22 Å [cuboctahedron]"}, "shortest_distances_of_other_pairs_Å": {"Zn–In": 3.83}, "lowest_mixture_of_other_formulas": [{"formula": "Hf2Zn2In", "space_group": "Cmmm", "share_of_atoms": 0.5, "formation_energy_eV_per_atom": -0.293, "structure_is_from": "OQMD"}, {"formula": "Hf2Zn", "space_group": "I4/mmm", "share_of_atoms": 0.338, "formation_energy_eV_per_atom": -0.202, "structure_is_from": "the Materials Project"}, {"formula": "Hf6Zn7", "space_group": "R-3m", "share_of_atoms": 0.163, "formation_energy_eV_per_atom": -0.256, "structure_is_from": "OQMD"}], "energy_above_that_mixture_meV_per_atom": 46}, "structure": {"cell": {"a": 3.216, "c": 17.789}, "sites": [["Hf", "1a", 0, 0, 0], ["Hf", "2g", 0, 0, 0.1896], ["Hf", "2g", 0, 0, 0.3833], ["Zn", "2h", 0.5, 0.5, 0.0944], ["Zn", "2h", 0.5, 0.5, 0.2848], ["In", "1d", 0.5, 0.5, 0.5]], "relaxed_in": "r²SCAN", "before_relaxation": {"source": "a calculated one from the Alexandria database", "space_group": "P4/mmm", "cell": {"a": 3.238, "c": 17.922}, "sites": [["Hf", "1a", 0, 0, 0], ["Hf", "2g", 0, 0, 0.1895], ["Hf", "2g", 0, 0, 0.3824], ["Zn", "2h", 0.5, 0.5, 0.0943], ["Zn", "2h", 0.5, 0.5, 0.285], ["In", "1d", 0.5, 0.5, 0.5]]}}, "notes_on_the_results": {"notes": ["DFT reaches this structure both by itself and after a learned potential has taken the relaxation's first steps. No distortion of lower symmetry was looked for, except any that an order of spins or orbitals brings, so the crystal may be unstable against one.", "The values with spin–orbit coupling rest on a further run, with no atom moved. All the others leave it out. The coupling's change in the states at the Fermi level is only rough, above all near a band's edge, since its tetrahedra aren't corrected for the bands' curvature.", "The hull is built from a list of measured and predicted phases of these elements, in the same method. Most of those were relaxed by a learned potential and then loosely by DFT, which in a few left the potential's cell as it was. Where a further search of such a phase's structure and magnetic order ended lower and lowers the hull, that result counts.", "No lower state came from starting with parallel or opposed spins. The first, coarse run had moments, which died in the relaxation."]}, "run_times": {"relaxation_and_ground_state": ["The learned potential PET-MAD, first guess at the structure, which DFT may not use (10 atoms): 10 s on 4 vCPUs (AMD EPYC).", "r²SCAN single point, 16 runs (10 atoms): from 16 s (196 k-points, light settings) to 54 s (196 k-points, spin-polarised, light settings) on 4 vCPUs (Intel Xeon), summing to 8.4 min.", "r²SCAN single point, 2 runs (20 atoms, spin-polarised, light settings): 12 s (128 k-points) and 13 s (98 k-points) on 16 vCPUs (Intel Xeon).", "r²SCAN relaxation, 4 runs (10 atoms): from 18 s (256 k-points, 5 steps) to 56 s (196 k-points, spin-polarised, 8 steps) on 16 vCPUs (Intel Xeon), summing to 2.6 min.", "r²SCAN relaxation (10 atoms, 72 k-points, 4 steps): 18 s on 4 vCPUs (Intel Xeon).", "r²SCAN single point with band energies (10 atoms, 288 k-points, bands at 145 k-points): 24 s on 16 vCPUs (Intel Xeon).", "r²SCAN single point with density of states (10 atoms, 98 k-points, 784-point k-mesh for the density of states): 35 s on 4 vCPUs (Intel Xeon).", "r²SCAN+SOC single point with density of states (10 atoms, 98 k-points, 784-point k-mesh for the density of states): 50 s on 16 vCPUs (Intel Xeon).", "Together these used 1.8 vCPU-hours."]}}